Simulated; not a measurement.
{"formula": "SnGeTe2", "space_group": "Pnma", "property": "Seebeck coefficient against doping and temperature", "of": {"carriers": "holes"}, "method": {"name": "Boltzmann equation at a constant relaxation time, on r²SCAN's bands with spin–orbit coupling and without rVV10", "program": "The DFT code and BoltzTraP2 26.3.1", "known_error": "In our tests on 18 doped crystals with gaps under 1 eV in r²SCAN, it missed 76 measured coefficients by 24 μV/K in the median, and nine in ten by under 100. Our checks add no k-points between the lines that a note describes, so a value can occasionally be off by several times what they show, above all where many bands cross near an edge, as in a supercell."}, "notes": ["The undoped values hang on the gap, and the coefficient above all on the assumption that electrons and holes have the same relaxation time.", "Each mass is that of one parabolic band with as many holes and the same conductivity or Seebeck coefficient. Those are of the holes alone, and count the undoped crystal's own among them.", "The values without an axis are for grains of all orientations side by side.", "While one sign of carrier conducts, the coefficient depends on how the relaxation time changes with energy, and not on its length. The second set of values has scattering in proportion to the density of states, which in doped crystals missed measurements by more, nearly always falling short, and sometimes had the wrong sign.", "The highest power factor is sought among the dopings of 10¹⁷ to 10²¹ per cm³ that give the coefficient the carriers' own sign, and leave the Fermi level within 0.5 eV of the gap.", "Doping only moves the Fermi level in the static crystal's bands, which is crude at 10²¹ per cm³. Phonon drag and polarons are left out, and whether the crystal can be so doped or so heated isn't calculated."], "caution": "Some of these results are doubtful; see the notes after them.", "structure": {"cell": {"a": 6.444, "b": 4.175, "c": 19.996}, "sites": [["Sn", "4c", 0.156, 0.25, 0.057], ["Ge", "4c", 0.3279, 0.25, 0.8365], ["Te", "4c", 0.1172, 0.25, 0.4266], ["Te", "4c", 0.3943, 0.25, 0.6592]], "relaxed_in": "r²SCAN+rVV10", "starting_structure": "a calculated one from the Alexandria database"}, "values": {"net_doping_per_cm3": [1e+18, 1e+19, 1e+20, 1e+21], "seebeck_coefficient_microvolt_per_K": {"300 K": [442, 319, 135, 40], "600 K": [-77, 126, 204, 65], "900 K": [-100, -59, 174, 89]}, "seebeck_coefficient_with_scattering_by_density_of_states_microvolt_per_K": {"300 K": [342, 284, 94, 13], "600 K": [-183, -26, 149, 46], "900 K": [-158, -139, 74, 70]}, "seebeck_coefficient_by_axis_microvolt_per_K": {"a": {"300 K": [472, 293, 108, 41], "600 K": [153, 259, 177, 60], "900 K": [61, 101, 197, 80]}, "b": {"300 K": [412, 352, 166, 53], "600 K": [-121, 100, 251, 93], "900 K": [-98, -53, 216, 121]}, "c": {"300 K": [424, 332, 141, null], "600 K": [-138, 65, 193, null], "900 K": [-156, -123, 124, null]}}, "conductivity_over_relaxation_time_1e18_per_ohm_m_s": {"300 K": [0.05, 0.45, 4.4, 27], "600 K": [0.69, 0.73, 3.7, 26], "900 K": [2.7, 2.5, 3.8, 24]}, "conductivity_over_relaxation_time_by_axis_1e18_per_ohm_m_s": {"a": {"300 K": [0.062, 0.58, 4.8, 17], "600 K": [0.4, 0.58, 3.5, 18], "900 K": [1.3, 1.4, 3.0, 17]}, "b": {"300 K": [0.028, 0.25, 2.8, 36], "600 K": [0.63, 0.61, 3.1, 36], "900 K": [2.7, 2.6, 3.9, 35]}, "c": {"300 K": [0.059, 0.53, 5.5, null], "600 K": [1.0, 0.99, 4.6, null], "900 K": [4.0, 3.7, 4.6, null]}}, "undoped_seebeck_coefficient_microvolt_per_K": {"300 K": -122, "600 K": -101, "900 K": -105}, "undoped_seebeck_coefficient_with_scattering_by_density_of_states_microvolt_per_K": {"300 K": -295, "600 K": -196, "900 K": -160}, "undoped_seebeck_coefficient_by_axis_microvolt_per_K": {"a": {"300 K": 308, "600 K": 131, "900 K": 56}, "b": {"300 K": -286, "600 K": -144, "900 K": -102}, "c": {"300 K": -223, "600 K": -158, "900 K": -159}}, "undoped_conductivity_over_relaxation_time_1e18_per_ohm_m_s": {"300 K": 0.024, "600 K": 0.7, "900 K": 2.7}, "undoped_conductivity_over_relaxation_time_by_axis_1e18_per_ohm_m_s": {"a": {"300 K": 0.016, "600 K": 0.38, "900 K": 1.3}, "b": {"300 K": 0.02, "600 K": 0.65, "900 K": 2.7}, "c": {"300 K": 0.036, "600 K": 1.1, "900 K": 4.0}}, "undoped_carriers_of_each_sign_per_cm3": {"300 K": 2e+17, "600 K": 6.3e+18, "900 K": 2.6e+19}, "fermi_level_below_the_valence_band_top_eV": {"300 K": [-0.1, -0.04, 0.04, 0.24], "600 K": [-0.15, -0.11, 0.01, 0.24], "900 K": [-0.16, -0.15, -0.04, 0.22]}, "conductivity_mass_in_electron_masses": {"300 K": [0.62, 0.62, 0.65, 1.1], "600 K": [0.72, 0.72, 0.76, 1.1], "900 K": [0.85, 0.85, 0.88, 1.2]}, "seebeck_mass_in_electron_masses": {"300 K": [1.2, 1.2, 1.1, 1.3], "600 K": [1.1, 1.1, 1.1, 1.1], "900 K": [1.1, 1.1, 1.1, 1.1]}, "highest_power_factor_over_relaxation_time_1e10_W_per_m_K2_s": {"300 K": 8.0, "600 K": 17, "900 K": 24}, "doping_at_that_power_factor_per_cm3": {"300 K": 8e+19, "600 K": 2e+20, "900 K": 4e+20}, "seebeck_coefficient_at_that_power_factor_microvolt_per_K": {"300 K": 154, "600 K": 156, "900 K": 143}, "gap_of_these_bands_eV": 0.25}, "ground_state": {"method": "r²SCAN+rVV10", "program": "dft", "energy_above_hull_meV_per_atom": 109, "magnetic_order": "none"}, "notes_on_the_results": {"notes": ["The undoped crystal's own electrons and holes change the coefficient by 10 μV/K or more up to 10¹⁸ per cm³ at 300 K, up to 10¹⁹ at 600 K and up to 10²⁰ at 900 K, and the second set's often at heavier doping and lower temperature too. Those values, of which some even have their sign reversed, hang on the gap, and on giving electrons and holes the same relaxation time. r²SCAN usually makes a gap too narrow. HSE06 gives these bands a gap of 0.47 eV.", "The bands have a gap of 0.25 eV, against a gap of 0.35 eV without spin–orbit coupling.", "The sums count the calculated bands' states within 1.2 eV of the band edges, with BoltzTraP2's limit on the Fermi function's argument (fd._FD_XMAX) set to 60. For the second set, our script finds the mean squared velocity at each energy in bins of 0.005 meV, on up to eight randomly shifted k-meshes.", "BoltzTraP2 interpolated the bands from 1,756 k-points that symmetry leaves distinct, and misses further points near the edges by about 1 meV. The crystal's lattice planes lie up to 20.0 Å apart, so each k-point near a band edge was put on a line of 16 across the zone, at right angles to those planes. As a check, the sums were repeated with lines of half as many, and with a Fourier series that is smoother from one line to the next, and on a coarser mesh of the interpolated bands, each time with other random shifts. That changes the given tables of Seebeck coefficients and conductivities by 5% or less, with a coefficient's size taken as at least 86 μV/K and at most 500. Any that it changes by over 5%, or doesn't give, is null, as is an axis's coefficient wherever its conductivity is. So is any mass or power factor that rests on one, or itself changes by over 10%, or whose best doping isn't settled.", "The remaining notes are on the crystal's structure and ground state.", "Another structure of this formula, one from Alexandria in space group R-3m, lies 73 meV per atom below the crystal.", "In r²SCAN+rVV10, a gap as narrow as this crystal's is often half the real one, or less."]}, "run_times": {"this_property": ["r²SCAN single point, 2 runs (16 atoms): 15 s (18 k-points) and 26 s (80 k-points) on 4 vCPUs (AMD EPYC).", "r²SCAN single point with band energies, 5 runs (16 atoms, 48 k-points): from 13 s (bands at 30 k-points) to 24 s (bands at 44 k-points) on 16 vCPUs (AMD EPYC), summing to 86 s.", "r²SCAN+SOC single point with band energies, 5 runs (16 atoms, 40 k-points): from 32 s (bands at 14 k-points) to 96 s (bands at 98 k-points) on 16 vCPUs, summing to 6.2 min.", "r²SCAN+SOC single point with band energies, 9 runs (16 atoms, 40 k-points): from 1.7 min (bands at 160 k-points) to 11 min (bands at 161 k-points) on 16 vCPUs (Intel Xeon), summing to 52 min.", "BoltzTraP2, band interpolation and Boltzmann transport, 4 runs (16 atoms, 14 bands): from 17 s (971 irreducible k-points) to 49 s (1,756 irreducible k-points) on 4 vCPUs (Intel Xeon), summing to 2.5 min.", "Together these used 16 vCPU-hours."]}}